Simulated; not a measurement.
{"formula": "Cs2TeBr6", "space_group": "Fm-3m", "property": "the band gap in LAK, TASK, mTASK or HLE17, semilocal stand-ins for a hybrid", "method": {"name": "a meta-GGA made for gaps, starting from the crystal as relaxed in r²SCAN+rVV10", "program": "VASP 6.6.1", "settings": {"functional": "mTASK"}, "run_in": "mTASK", "in_general": "Each meta-GGA is self-consistent on the ground state's structure and magnetic order, without spin–orbit coupling. In our tests against measured gaps, mean errors for s–p semiconductors and wide-gap insulators were: TASK +0.1 and −0.5 eV, mTASK +0.4 and +0.5, LAK −0.2 and −2.4, HLE17 −0.3 and −1.7, and r²SCAN −0.6 and −2.5. All were low for oxides with empty d shells, and TASK averaged −0.7 in oxides and fluorides. VASP gives the levels, and our own scripts find the band edges. Any check in GPAW calls Libxc through a wrapper of our own for LAK and HLE17, and makes some of its PAW files afresh."}, "values": {"band_gap_in_mTASK_in_eV": 2.8, "excess_of_the_least_direct_gap_over_the_band_gap_in_mTASK_in_eV": 0.24}, "structure": {"cell": {"a": 10.866}, "sites": [["Cs", "8c", 0.25, 0.25, 0.25], ["Te", "4a", 0, 0, 0], ["Br", "24e", 0.2499, 0, 0]], "relaxed_in": "r²SCAN+rVV10", "starting_structure": "a measured one from the Crystallography Open Database"}, "notes_on_the_results": {"notes": ["Band gap in mTASK, by VASP, on the structure that r²SCAN+rVV10 gave: 2.80 eV, indirect, from W to L. The least direct gap is 3.03 eV, at L.", "Band gap in r²SCAN+rVV10 itself, by our DFT code in the ground state: 2.10 eV, indirect, from W to L."]}, "run_times": {"this_calculation": ["VASP, mTASK ground state and band-edge search (9 atoms, 3×3×3 k-mesh): 73 s on 16 vCPUs (Intel Xeon)."]}}